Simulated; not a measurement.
{"formula": "RbCu2ThCl8", "space_group": "P-1", "property": "effective masses", "method": {"name": "r²SCAN+rVV10 without spin–orbit coupling or phonons, as the bare bands' conductivity masses, averaged over each edge's carriers at 300 K", "program": "The DFT code and BoltzTraP2 26.3.1"}, "notes": ["A carrier's mass is the harmonic mean over directions.", "The distance to the next band is the least at one k-point, among the states within 0.1 eV of the edge.", "The moments are held in their order, which a real crystal may have lost at 300 K. Another order, even of nearly the same energy, can halve or double a heavy mass.", "Values are capped at 50 mₑ. A heavier mass is only rough, and the interpolation's noise can make it far too light.", "In reality an actinide's 5f bands are much changed by spin–orbit coupling and by correlation, which are left out, so the figures for any edge that is made of them are only a rough guide.", "The remaining notes are on the crystal's structure and ground state.", "r²SCAN binds monovalent Cu in halides too weakly against divalent Cu and the metal, by 0.3 to 0.5 eV for each Cu atom in our tests against measurement. So it makes the real CuCl, CuBr and CuI unstable, and halides with less Cu too stable.", "Without a U, the gap in r²SCAN+rVV10 of a compound with moments on an open d shell can be several times too narrow.", "r²SCAN+rVV10 can choose the wrong magnetic order, or give one to a crystal that really has none."], "caution": "Some of these results are doubtful; see the notes after them.", "values": {"electron_mass_mₑ": 20, "electron_masses_by_direction_mₑ": {"at 12° from [101]": 8.8, "at 26° from [10−1]": 37, "at 3° from the normal to the ac plane": "over 50"}, "electron_density_of_states_mass_mₑ": 9.8, "effective_density_of_conduction_states_at_300_K_per_cm3": 7.7e+20, "distance_to_the_next_conduction_band_of_its_spin_eV": 2.76, "hole_mass_mₑ": 13, "hole_masses_by_direction_mₑ": {"at 5° from [101]": 5.0, "at 20° from [10−1]": 34, "at 2° from the normal to the ac plane": "over 50"}, "hole_density_of_states_mass_mₑ": 11, "effective_density_of_valence_states_at_300_K_per_cm3": 8.8e+20, "distance_to_the_next_valence_band_of_its_spin_eV": 0.51}, "structure": {"cell": {"a": 6.946, "b": 6.554, "c": 8.91, "alpha": 59.97, "beta": 83.19, "gamma": 70.99}, "sites": [["Rb", "1a", 0, 0, 0], ["Cu", "2i", 0.4456, 0.08, 0.1402], ["Th", "1b", 0, 0, 0.5], ["Cl", "2i", 0.1989, 0.6648, 0.4094], ["Cl", "2i", 0.1563, 0.3117, 0.2079], ["Cl", "2i", 0.3701, 0.2751, 0.8508], ["Cl", "2i", 0.3195, 0.8869, 0.7049]], "relaxed_in": "r²SCAN+rVV10", "starting_structure": "a calculated one from the Alexandria database"}, "ground_state": {"method": "r²SCAN+rVV10", "program": "dft", "energy_above_hull_meV_per_atom": 100, "magnetic_order": "antiferromagnetic"}, "notes_on_the_results": {"notes": ["Electrons: 8.78 mₑ at 12° from [101], 36.9 at 26° from [10−1] and 130 at 3° from the normal to the ac plane, with a harmonic mean of 20.2. Their density-of-states mass, with all bands and valleys, is 9.79 mₑ. At the edge's own wavevector, the next band of its spin lies 2.85 eV higher. Among the states within 0.1 eV of the edge, that vertical distance falls to about 2.76 eV.", "Holes: 5.02 mₑ at 5° from [101], 33.6 at 20° from [10−1] and 490 at 2° from the normal to the ac plane, with a harmonic mean of 13.0. Their density-of-states mass, with all bands and valleys, is 10.7 mₑ. At the edge's own wavevector, the next band of its spin lies 0.67 eV lower. Among the states within 0.1 eV of the edge, that vertical distance falls to about 0.51 eV.", "The gap of these bands, 0.35 eV, is well under HSE06's, 0.88, but HSE06 can overstate the gaps of such compounds, so either may be the nearer.", "The magnetic cell is twice as large as the crystal's primitive cell. That folds the bands, so the next band can be the same one, brought from another wavevector.", "The remaining notes are on the crystal's structure and ground state.", "The crystal's relaxation moved far from the starting structure.", "The crystal's strongest bonds, judged by their lengths, formed layers before its relaxation, and now form a three-dimensional network."], "on_the_method": {"known_error": "We have no test on magnets or on bands as narrow as its electrons' and holes', whose masses depend strongly on the functional, and whose real carriers often hop as small polarons."}}, "run_times": {"this_property": ["r²SCAN+rVV10 single point with band energies, 4 runs (24 atoms, 72 k-points, spin-polarised): from 58 s (bands at 43 k-points) to 3.8 min (bands at 320 k-points) on 16 vCPUs (Intel Xeon), summing to 11 min.", "BoltzTraP2, band interpolation and Boltzmann transport (24 atoms, 4 bands, 289 irreducible k-points): 3 s on 4 vCPUs (AMD EPYC).", "Together these used 2.9 vCPU-hours."]}}